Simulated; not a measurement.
{"formula": "NaPb2CeS4", "space_group": "P2/m", "property": "a calculation that gave no result", "of": {"calculation": "an absorption spectrum", "settings": {"gap": "HSE06", "wavelength": 589, "thickness": 500}}, "method": {"name": "an absorption spectrum, for the crystal as relaxed in r²SCAN+rVV10", "program": "dft"}, "notes": ["The remaining notes are on the crystal's structure and ground state.", "r²SCAN leaves the 4f electron of trivalent Ce at the Fermi level, which can make an insulator a metal. A partly filled 4f shell has several states in r²SCAN, and a calculation can end in one that is up to 0.1 eV per atom above the lowest.", "The ground state leaves out spin–orbit coupling, which may narrow its gap.", "The ground state's band edges weren't searched for again with spin–orbit coupling, so its gap with that may be too wide. The ground state's two gaps alone don't show whether spin–orbit coupling has inverted the bands.", "With spin–orbit coupling a gap in r²SCAN+rVV10 is usually too narrow, unless the bands are inverted, so it needn't be nearer the real one than the gap without.", "r²SCAN+rVV10 can choose the wrong magnetic order, or give one to a crystal that really has none."], "caution": "The crystal's structure or ground state is in some doubt; see the notes after the results.", "structure": {"cell": {"a": 7.063, "b": 4.166, "c": 7.253, "beta": 108.73}, "sites": [["Na", "1a", 0, 0, 0], ["Pb", "1f", 0, 0.5, 0.5], ["Pb", "1g", 0.5, 0, 0.5], ["Ce", "1e", 0.5, 0.5, 0], ["S", "2m", 0.2571, 0, 0.764], ["S", "2n", 0.2545, 0.5, 0.2406]], "relaxed_in": "r²SCAN+rVV10", "starting_structure": "a calculated one from the Alexandria database"}, "ground_state": {"method": "r²SCAN+rVV10", "program": "dft", "energy_above_hull_meV_per_atom": 29, "magnetic_order": "antiferromagnetic", "kind_of_order_is_decided_in_this_method": false}, "notes_on_the_results": {"notes": ["The electrons settled in another state when the spectrum was calculated.", "The remaining notes are on the crystal's structure and ground state.", "The magnetic order is undecided, since the states that were compared may fill their orbitals differently.", "Beside the open 4f shell of trivalent Ce, the gap in r²SCAN+rVV10 usually opens at the 4f levels, and one of this size was typically a third of HSE06's in our tests."]}, "run_times": {"this_calculation": ["r²SCAN+rVV10 single point with independent-particle optics (32 atoms, 48 k-points, 194 empty bands, k·p interpolation between the k-points, spin-polarised): 3.1 h on 16 vCPUs (Intel Xeon)."]}}